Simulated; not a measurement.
{"formula": "SrO", "space_group": "Fm-3m", "property": "point defect", "of": {"defect": "F on O's site"}, "method": {"name": "DD-RSH-CAM supercell at one k-point, with the atoms held where r²SCAN left them after a search in PBEsol, and corrected for its size", "program": "VASP 6.6.1, with our DFT code for the band gap and the permittivities, and pydefect 0.10.1 for the correction", "known_error": "Seventeen donors' levels were 0.19 eV from measured ones on average, but the six deeper than 0.1 eV were 0.4 off and the worst 1.7."}, "notes": ["Charges from +1 to −1 were calculated, in a supercell of 54 atoms whose images lie 10.9 Å apart. There, at one mean-value k-point, away from Γ, VASP relaxed seven defect structures with PBEsol, and then, with r²SCAN, the best at each charge that the defect held. A relaxation stops, often at its first step in the second functional, once it is predicted to gain under 4 meV more in the first or 8 meV in the second, and that gain is counted. One that runs out of steps may have up to 50 meV left. The size correction (after Kumagai and Oba) uses a static permittivity of 17.0.", "A DX centre isn't ruled out, since the search has missed that deep state of charge −1 in other such donors. Only the nearest neighbours are listed, so longer bonds may be left out.", "The remaining notes are on the crystal's structure and ground state.", "The gap in r²SCAN is typically 20 to 30% too narrow, by our tests."], "caution": "Some of these results are doubtful; see the notes after them.", "values": {"host_band_gap_eV": 6.39, "stable_charges": [1, 0], "transition_levels": [{"charges": "+1/0", "above_valence_band_eV": 6.36, "below_conduction_band_eV": 0.02, "kind": "shallow donor"}]}, "structure": {"cell": {"a": 5.16}, "sites": [["Sr", "4a", 0, 0, 0], ["O", "4b", 0.5, 0.5, 0.5]], "relaxed_in": "r²SCAN", "starting_structure": "a measured one from the Crystallography Open Database"}, "ground_state": {"method": "r²SCAN", "program": "our DFT code", "energy_above_hull_meV_per_atom": 0, "magnetic_order": "none"}, "notes_on_the_results": {"notes": ["VASP then ran DD-RSH-CAM on two of the defect's structures and on the perfect cell, with the atoms held. Those are the states that were stable in r²SCAN or might become so, and the hybrid hasn't tested any other charge. The valence-band top is the perfect cell's highest level, moved by r²SCAN's step from its k-point to the true top, and the gap of 6.4 eV is DD-RSH-CAM's by our DFT code. DD-RSH-CAM's share of exact exchange falls from 100% at short range to 28% at long range, which is the inverse of the crystal's electronic permittivity, and is half way between at 0.3 Å.", "As the Fermi level rises through the gap, the defect's charge goes from +1 to 0. (+1/0) is shallow: no deeper state of its electron was found, and a hydrogen-like model with a calculated band mass of 0.51 free-electron masses binds it by roughly 0.024 eV. No negative state was found to be stable in the gap.", "Counting from the valence-band top, the study from r²SCAN's energies, in HSE06's gap of 4.8 eV, has (+1/0) shallow, about 0.024 eV from the conduction-band bottom by a hydrogen-like model.", "At a charge of +1, it has 6 Sr at 2.67 Å, where O had 6 Sr at 2.58 Å.", "In DD-RSH-CAM some of the charge is in a band at a charge of 0, so that state is left out.", "These further numbers aren't settled. A state at a charge of 0 isn't counted, since some of the charge is in a band. If it is counted, then by DD-RSH-CAM's own states, at +1 and 0, (+1/0) lies 0.25 eV below the conduction-band bottom. The energy of so spread an electron depends on the cell. At its one k-point, the perfect crystal's lowest empty level lies 0.42 eV above the conduction-band bottom, and the electron gains up to 0.52 eV by exchange with itself.", "A shallow level's depth isn't the hybrid's own, since the model takes its mass and permittivity from the study in r²SCAN. In our tests on nine oxides of Zn, Cd or main-group metals, DD-RSH-CAM's gap was always wider than the measured one, by 0.7 eV on average. So this gap may be too wide, and levels may lie nearer one edge or both than is given.", "The remaining notes are on the crystal's structure and ground state.", "Learned potentials relaxed some other structures of this formula and put them higher, and DFT didn't calculate them, so one may still be lower."]}, "run_times": {"this_property": ["Our DFT code, r²SCAN DFPT permittivity and Born charges with their ground state (2 atoms, 7×7×7 k-mesh, 7×7×7 k-mesh for the density and further k-points of its own for the field's response): 2 s on 4 vCPUs (AMD EPYC).", "Our DFT code, RPA@r²SCAN dielectric matrix at one q-point with its ground state (2 atoms, 16 k-points, 308 empty bands, 150 eV screening cutoff): 1 s on 4 vCPUs (AMD EPYC).", "Our DFT code, DD-RSH-CAM single point (2 atoms, 5×5×5 k-mesh): 3 s on 16 vCPUs (AMD EPYC).", "Our DFT code, DD-RSH-CAM's screened stand-in single point with band energies (2 atoms, 5×5×5 k-mesh, bands at 2 k-points): 4 s on 16 vCPUs (AMD EPYC).", "Our DFT code, r²SCAN single point (2 atoms, 7×7×7 k-mesh): 2 s on 4 vCPUs (AMD EPYC).", "Our DFT code, HSE06 single point with band energies (2 atoms, 5×5×5 k-mesh, bands at 2 k-points): 4 s on 16 vCPUs (AMD EPYC).", "Our DFT code, r²SCAN single point with band energies (2 atoms, 8×8×8 k-mesh, bands at 4 k-points): 2 s on 4 vCPUs (AMD EPYC).", "Our DFT code, r²SCAN DFPT Γ-point phonons, permittivity and Born charges with their ground state (2 atoms, 7×7×7 k-mesh, 7×7×7 k-mesh for the density and further k-points of its own for the field's response): 7 s on 4 vCPUs (AMD EPYC).", "pydefect, finite-size charge corrections, 7 runs: 2 s each on 4 vCPUs, summing to 14 s.", "Its runs, timed or not, include those on the perfect crystal, and the semilocal search for the defect's structures."]}}